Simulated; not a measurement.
{"formula": "Ba4In2Te2S5", "space_group": "P4/mbm", "property": "orbital make-up of the electronic states", "method": {"name": "r²SCAN+rVV10, with Löwdin's projections of the states", "program": "our DFT code", "known_error": "In our tests on 61 crystals, our DFT code and VASP agreed within 0.05 eV on a centre and 1 point on a share nine times in ten, but another choice of orbitals often changes a share by 10 to 60% of itself, and typically moves a centre by 0.1 eV, or by 0.3 for an early metal's d and 0.7 for a metal's p."}, "notes": ["Our DFT code projects the states on free atoms' orbitals, made orthogonal by Löwdin's method, and our own script averages over energy, so counts and shares are approximate.", "A shell's centre is the mean energy of the middle 80% of its filled states, over all its element's atoms, and its marks are the means around their 10% and 90% points. Its count includes its share of the bonds, so a formally empty shell has one too.", "Energies are from the valence-band top, and states are counted down to −17 eV. A shell may have gaps between its marks, so its centre is a mean and needn't be a level. Weight in a distant band can pull a mark far out, and the centre too.", "The shares of the highest filled and the lowest empty state are means over any states that are degenerate with them. Those within 0.3 eV can differ, since a flatter band nearby can outweigh that state.", "The rest of the states lies in shells that aren't named, such as most elements' outer s, or in no orbital, as between the atoms. Most metals' empty p shells aren't projected on, so their neighbours' counts and shares take in part of that weight.", "The empty d shell of Ba is projected on for the shares, and not for the counts.", "The d shell of Ba is wide enough to take in part of the neighbours' states, so its weight in the filled states can be too high.", "These states are calculated without spin–orbit coupling, which would split Ba 5p, In 5p and Te 5p.", "The remaining notes are on the crystal's structure and ground state.", "The gap in r²SCAN+rVV10 is typically 20 to 30% too narrow, by our tests.", "With spin–orbit coupling a gap in r²SCAN+rVV10 is usually too narrow, so it needn't be nearer the real one than the gap without."], "structure": {"cell": {"a": 8.37, "c": 11.042}, "sites": [["Ba", "4e", 0, 0, 0.2815], ["Ba", "4g", 0.1576, 0.6576, 0], ["In", "4f", 0, 0.5, 0.3396], ["Te", "4h", 0.185, 0.685, 0.5], ["S", "2a", 0, 0, 0], ["S", "8k", 0.3433, 0.8433, 0.1952]], "relaxed_in": "r²SCAN+rVV10", "starting_structure": "a calculated one from the Materials Project"}, "values": {"filled_shells": {"Ba 5p": {"electrons_per_atom": 6.0, "centre_eV": -12.24, "lower_mark_eV": -13.0, "upper_mark_eV": -11.1}, "In 5s": {"electrons_per_atom": 1.0, "centre_eV": -6.02, "lower_mark_eV": -11.9, "upper_mark_eV": -3.9}, "In 5p": {"electrons_per_atom": 1.7, "centre_eV": null, "lower_mark_eV": null, "upper_mark_eV": -1.5}, "Te 5s": {"electrons_per_atom": 1.8, "centre_eV": -10.19, "lower_mark_eV": -11.1, "upper_mark_eV": -6.8}, "Te 5p": {"electrons_per_atom": 4.6, "centre_eV": -1.61, "lower_mark_eV": -4.0, "upper_mark_eV": -0.4}, "S 3p": {"electrons_per_atom": 5.2, "centre_eV": -1.58, "lower_mark_eV": -3.5, "upper_mark_eV": -0.5}}, "shares_within_0.3_eV_of_the_valence_band_top_percent": {"S 3p": 64, "Te 5p": 26, "Ba 5d": 5, "In 5p": 1, "the rest": 3}, "shares_within_0.3_eV_of_the_conduction_band_bottom_percent": {"In 5s": 39, "Te 5p": 22, "Ba 5d": 14, "S 3p": 13, "In 5p": 4, "the rest": 9}, "shares_of_the_highest_filled_state_percent": {"S 3p": 48, "Te 5p": 46, "Ba 5d": 3, "the rest": 2}, "shares_of_the_lowest_empty_state_percent": {"In 5s": 37, "Te 5p": 20, "Ba 5d": 19, "S 3p": 11, "In 5p": 5, "the rest": 9}}, "ground_state": {"method": "r²SCAN+rVV10", "program": "our DFT code", "energy_above_hull_meV_per_atom": 0, "magnetic_order": "none"}, "notes_on_the_results": {"notes": ["Part of In 5p lies far down, among the s bands, which pull its lower mark down to −11.9 eV, and can pull its centre too, which comes out at −5.07 eV, so neither is given as a value.", "The highest energy at which Ba 5p holds most of the states is −11.68 eV, with no empty range between that and the next filled states."]}, "run_times": {"this_property": ["Our DFT code, r²SCAN+rVV10 single point with density of states, 2 runs (26 atoms, 3×3×3 k-mesh, 245-point k-mesh for the density of states): 38 to 39 s each on 16 vCPUs (AMD EPYC).", "Of these, the runs added for the analysis of the shells (methods run: r²SCAN+rVV10) used 10 vCPU-minutes.", "Of these, the runs added for the analysis of the band edges (methods run: r²SCAN+rVV10) used 10 vCPU-minutes.", "A calculation may also rest on runs that weren't added for it."]}}